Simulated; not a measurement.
{"formula": "TlMgUCl6", "space_group": "P-31c", "property": "electric field gradients and quadrupole couplings", "method": {"name": "r²SCAN+U (U = 1 eV on uranium)", "program": "dft", "known_error": "In our tests on 74 crystals, none a known magnet or with a U, 83 quadrupole couplings lay typically 10% from the measured ones, but small ones can be far off, and in four salts with nearly degenerate d orbitals Fe's Mössbauer splittings were mostly 1.6 to 3 times too large."}, "notes": ["The gradients are for atoms at rest. Vzz is the tensor's principal value of largest size. A coupling is the size of eQVzz/h, for the isotope's tabulated quadrupole moment Q (Stone, IAEA, INDC(NDS)-0833, 2021).", "Spin–orbit coupling is left out, which can move the gradients at and beside Tl and U. In our tests it moved some heavy elements' by next to nothing, and Bi's in Bi₂Se₃ by over half.", "We haven't compared a gradient at Tl with measurement, so the known error doesn't cover it.", "The gradients are those of the magnetic state, whose order, uneven filling of the orbitals or slight distortion can give a site a gradient or an asymmetry that the structure's symmetry forbids. Where it makes a site's atoms differ, the largest is given. An NQR line leaves out the hyperfine field of that order, which would split it.", "The remaining notes are on the crystal's structure and ground state.", "The ground state's moments on uranium are the spins alone, without the orbital moments that spin–orbit coupling brings. The real moments on uranium, and their order, may be quite different, or they may vanish.", "In our tests on UO₂, CeO₂ and CeF₃, the gap in r²SCAN+U was about 1 to 3 eV too narrow (against the measured gaps in Chen and Kaltsoyannis, J. Phys. Chem. C 126, 11426, 2022; Lukens et al., Chemical Science, 2023; and Itoh et al., Journal of Luminescence, 2009).", "With spin–orbit coupling a gap in r²SCAN+U is usually too narrow, so it needn't be nearer the real one than the gap without.", "r²SCAN+U can choose the wrong magnetic order, or give one to a crystal that really has none."], "caution": "The crystal's structure or ground state is in some doubt; see the notes after the results.", "structure": {"cell": {"a": 6.947, "c": 13.617}, "sites": [["Tl", "2b", 0, 0, 0], ["Mg", "2c", "1/3", "2/3", 0.25], ["U", "2d", "2/3", "1/3", 0.25], ["Cl", "12i", 0.0276, 0.3844, 0.1415]], "relaxed_in": "r²SCAN+U (U = 1 eV on uranium)", "starting_structure": "a calculated one from the Alexandria database"}, "values": {"sites": {"Tl": {"Vzz_1e21_V_per_m2": -1.89, "asymmetry": 0.0}, "Mg": {"Vzz_1e21_V_per_m2": -0.11, "asymmetry": 0.0, "isotope": "25Mg", "quadrupole_coupling_size_MHz": 0.53, "highest_NQR_line_MHz": 0.159}, "U": {"Vzz_1e21_V_per_m2": null}, "Cl": {"Vzz_1e21_V_per_m2": -4.58, "asymmetry": 0.46, "Vzz_axis": "at 87° to its shortest bond (to Mg)", "isotope": "35Cl", "quadrupole_coupling_size_MHz": 9.06, "highest_NQR_line_MHz": 4.69}}}, "ground_state": {"method": "r²SCAN+U", "program": "dft", "energy_above_hull_meV_per_atom": 49, "magnetic_order": "ferromagnetic", "kind_of_order_is_decided_in_this_method": false}, "notes_on_the_results": {"notes": ["In 10²¹ V/m², Vzz comes out as +11.1 (asymmetry 0.00) at U. That isn't given as a value, since the f shell may be partly filled, and this calculation can't be relied on for which of its orbitals are filled.", "By Löwdin's projections, Cl's p orbital along the axis of Vzz holds 1.90 electrons, and the two across it 1.82 each on average. These counts move charge from anions to cations, so they compare only between sites with like neighbours, and to about 0.03 electron. In our tests an imbalance of under 0.2 electron followed the gradient poorly.", "The remaining notes are on the crystal's structure and ground state.", "The magnetic order is undecided, since the lowest states are too close to rank with confidence.", "The electrons with a U may settle in several states, and this is the lowest that a search found in this cell."]}, "run_times": {"this_property": ["r²SCAN+U single point with electric field gradients (18 atoms, 75 k-points, spin-polarised): 14 s on 16 vCPUs (AMD EPYC).", "r²SCAN+U single point (18 atoms, 75 k-points, spin-polarised): 42 s on 16 vCPUs (Intel Xeon).", "Together these used 15 vCPU-minutes."]}}